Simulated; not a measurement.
{"formula": "FeCoAlSi", "space_group": "Pmmm", "property": "electric field gradients and quadrupole couplings", "method": {"name": "r²SCAN", "program": "dft", "known_error": "In our tests on 74 crystals, none a known magnet or with a U, 83 quadrupole couplings lay typically 10% from the measured ones, but small ones can be far off, and in four salts with nearly degenerate d orbitals Fe's Mössbauer splittings were mostly 1.6 to 3 times too large."}, "notes": ["The gradients are for atoms at rest. Vzz is the tensor's principal value of largest size. A coupling is the size of eQVzz/h, for the isotope's tabulated quadrupole moment Q (Stone, IAEA, INDC(NDS)-0833, 2021).", "The gradients are those of the magnetic state, whose order, uneven filling of the orbitals or slight distortion can give a site a gradient or an asymmetry that the structure's symmetry forbids. Where it makes a site's atoms differ, the largest is given. An NQR line leaves out the hyperfine field of that order, which would split it.", "The remaining notes are on the crystal's structure and ground state.", "r²SCAN puts the magnetic metals Cr, Fe and Co too low in energy beside many of their compounds, so one that has been made can seem unstable, most of all where that element is among its competing phases."], "caution": "Some of these results are doubtful; see the notes after them.", "structure": {"cell": {"a": 2.809, "b": 3.881, "c": 3.913}, "sites": [["Fe", "1a", 0, 0, 0], ["Co", "1g", 0, 0.5, 0.5], ["Al", "1d", 0.5, 0, 0.5], ["Si", "1f", 0.5, 0.5, 0]], "relaxed_in": "r²SCAN", "starting_structure": "a calculated one from the Alexandria database"}, "values": {"sites": {"Fe": {"Vzz_1e21_V_per_m2": -1.29, "asymmetry": 0.82}, "Co": {"Vzz_1e21_V_per_m2": -1.68, "asymmetry": 0.07, "isotope": "59Co", "quadrupole_coupling_size_MHz": 17.1, "highest_NQR_line_MHz": 3.66}, "Al": {"Vzz_1e21_V_per_m2": -1.13, "asymmetry": 0.43, "Vzz_axis": "along a", "isotope": "27Al", "quadrupole_coupling_size_MHz": 3.99, "highest_NQR_line_MHz": 1.16}, "Si": {"Vzz_1e21_V_per_m2": -1.45, "asymmetry": 0.57}}}, "ground_state": {"method": "r²SCAN", "program": "dft", "energy_above_hull_meV_per_atom": 22, "magnetic_order": "ferromagnetic", "kind_of_order_is_decided_in_this_method": false}, "notes_on_the_results": {"notes": ["By Löwdin's projections, Al's p orbital along the axis of Vzz holds 0.84 electrons, and the two across it 0.77 each on average. These counts move charge from anions to cations, so they compare only between sites with like neighbours, and to about 0.03 electron. In our tests an imbalance of under 0.2 electron followed the gradient poorly.", "At Fe, Co and Si, a coarser mesh of k-points may change the gradient by up to a quarter, or by 0.04 × 10²¹ V/m² where it is small.", "Where the asymmetry is near 1, Vzz's sign and axis say little.", "The remaining notes are on the crystal's structure and ground state.", "The magnetic order is undecided, since the lowest states are too close to rank with confidence. DFT often gives a metal weak moments that the real one lacks, so this one's may not be real."]}, "run_times": {"this_property": ["r²SCAN single point with electric field gradients, 2 runs (4 atoms, spin-polarised): 40 s (9,000 k-points) and 1.9 min (22,400 k-points) on 16 vCPUs (AMD EPYC).", "r²SCAN single point (4 atoms, 4,896 k-points, spin-polarised): 35 s on 16 vCPUs (AMD EPYC).", "Together these used 50 vCPU-minutes."]}}